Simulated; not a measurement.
{"series": "The residual resistivity of CuAl2 (θ phase) with Re on sites of Cu", "what_changes": "their number", "about": "These values are gathered from the members' own records, and the series may have further members that aren't given here. A pair of members is compared in the methods that have both. The methods disagree on it if two put it in opposite orders, each by more than any stated margin, and it's otherwise too close to tell if one is within that margin. Signs are counted likewise. A percentage is null where the mean size is within the margin. Agreement between methods doesn't show that they're right.", "quantities": [{"quantity": "the residual resistivity, in µΩ·cm", "methods_and_checks": ["The Kubo–Greenwood formula on plane-wave DFT in VASP, with our own extrapolation from an added scattering rate η to none, in three random supercells of about 200 sites, with their atoms at rest after relaxations by a learned potential and then PBEsol. The cells' scatter leaves a value unsure by several per cent or more, in all the methods alike, so close members' order is unsure. We didn't calculate whether a crystal would hold so much disorder. We compared about 680 of our results with about 3 defects for each 100 sites, in PBEsol, with the dilute limit by another method and program, which they needn't match exactly. In hosts with ample carriers, about 530 defects with no spin gave a median of 0.99 times that limit, with four fifths between 0.78 and 1.22 times, and all between 0.3 and 2.5. Another 70 weak scatterers, whose limit is under 5 µΩ·cm, gave 0.8 to 2.3 times, and 34 that were run with spin 0.2 to 1.9. In semimetals and other hosts with few carriers, 46 gave 0.1 to 3.3 times. That leaves out the cases that we call unresolved and ten whose guests lay in another place, and no larger amount was compared. The functionals share these errors, so their spread is no bound on them. This method narrowly passed its lab check on crystals. r²SCAN (or PBEsol, for three with moments) was off by a factor of 1.32 on average, where our limit for passing is 1.35, against the measured residual resistivities of 21 crystals with 2 to 26% of vacancies or solutes. It gave 0.6 to 1.3 times the measured value, but 3.5 times for one nitride whose perfect crystal is unstable. It put in the right order all ten pairs that differ only in amount, and whose measured values differ by over 20%. None had interstitials or exchanged atoms, and none was of NiAl, TiN, Ru, Mo, Rh or Ir."], "members": [{"member": "2.9 for each 100 of all its sites, which is 9% of its Cu sites", "r²SCAN": 35.3, "PBEsol": 33.9, "LDA": 33.2}, {"member": "11.9 for each 100 of all its sites, which is 36% of its Cu sites", "note": "A relaxation stopped early, with forces of up to 0.12 eV/Å and pressures of up to 0.5 GPa.", "r²SCAN": 105.0, "PBEsol": 100.0, "LDA": 99.3}], "agreement": {"margin": 2.0, "all methods": {"on_each_member's_sign": {"agree": 2, "disagree": 0}, "on_each_pair's_order": {"agree": 1, "disagree": 0}}, "PBEsol against r²SCAN": {"on_each_member's_sign": {"agree": 2, "disagree": 0}, "on_each_pair's_order": {"agree": 1, "disagree": 0}, "mean_difference": -3.2, "mean_absolute_difference_as_percent_of_the_mean_size": 4.6, "mean_absolute_difference_in_changes_between_members_as_percent_of_their_mean_size": 5.2}, "LDA against r²SCAN": {"on_each_member's_sign": {"agree": 2, "disagree": 0}, "on_each_pair's_order": {"agree": 1, "disagree": 0}, "mean_difference": -3.9, "mean_absolute_difference_as_percent_of_the_mean_size": 5.6, "mean_absolute_difference_in_changes_between_members_as_percent_of_their_mean_size": 5.2}}}]}